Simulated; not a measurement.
{"formula": "Na5Ni2(CO3)2(PO4)2", "space_group": "Pm", "property": "band gap", "method": {"name": "HSE06, without phonons or spin–orbit coupling", "program": "dft", "known_error": "In our tests on 44 magnetic insulators of 3d metals, HSE06 missed the measured gap, mostly an edge of absorption, by 0.7 eV on average, and was usually too wide."}, "notes": ["Whether the gap is direct is judged in the zone of the magnetic cell, which is twice as large as the crystal's primitive cell and folds its bands.", "HSE06 can hold up moments and open a false gap in a compound that is really a metal, as many with one d electron or a mixed valence are.", "The remaining notes are on the crystal's structure and ground state.", "r²SCAN+U can choose the wrong magnetic order, or give one to a crystal that really has none."], "values": {"band_gap_eV": 1.21, "gap_type": "indirect, but nearly direct", "least_direct_gap_eV": 1.23, "sizes_of_the_largest_moments_within_atomic_spheres_μB": {"Ni": 1.73, "O": 0.11}}, "structure": {"cell": {"a": 5.043, "b": 6.611, "c": 8.783, "beta": 90.99}, "sites": [["Na", "1a", 0, 0, 0], ["Na", "2c", 0.0138, 0.2578, 0.6652], ["Na", "2c", 0.5216, 0.239, 0.1859], ["Ni", "1a", 0.5498, 0, 0.5705], ["Ni", "1b", 0.9854, 0.5, 0.2701], ["C", "1a", 0.494, 0, 0.8554], ["C", "1b", 0.05, 0.5, 1.0001], ["P", "1a", 0.0622, 0, 0.3379], ["P", "1b", 0.4812, 0.5, 0.5026], ["O", "1a", 0.2844, 0, 0.77], ["O", "1a", 0.3661, 0, 0.3638], ["O", "1a", 0.4791, 0, 1.0007], ["O", "1a", 0.721, 0, 0.7901], ["O", "1a", 0.9262, 0, 0.4916], ["O", "1b", 0.0713, 0.5, 0.8601], ["O", "1b", 0.1742, 0.5, 0.4635], ["O", "1b", 0.2463, 0.5, 0.0976], ["O", "1b", 0.6243, 0.5, 0.348], ["O", "1b", 0.8226, 0.5, 0.0685], ["O", "2c", 0.547, 0.3106, 0.5946], ["O", "2c", 0.984, 0.1856, 0.2389]], "relaxed_in": "r²SCAN+U (U = 2.4 eV on Ni)", "starting_structure": "a calculated one from the Alexandria database"}, "ground_state": {"method": "r²SCAN+U", "program": "dft", "energy_above_hull_meV_per_atom": 21, "band_gap_eV": 0.16, "magnetic_order": "antiferromagnetic"}, "run_times": {"this_property": ["HSE06 single point with band energies, 3 runs (50 atoms, 12 k-points, spin-polarised): from 3.4 min (bands at 6 k-points) to 5.8 min (bands at 17 k-points) on 32 vCPUs (Intel Xeon), summing to 15 min."]}}